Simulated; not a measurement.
{"formula": "ZrTa2Nb3", "space_group": "P4/mmm", "property": "relaxed structure and formation energy", "method": {"name": "r²SCAN", "program": "dft", "known_error": "On alloys and other crystals with few anions or none in our tests, it missed measured formation enthalpies by 0.05 eV per atom and volumes by 1.5% on average. Its competing phases and elements may have used any of our builds. Put on one zero, their energies agreed within 0.13 meV per atom in nine of ten, but about one magnetic run in fifty ended in another state."}, "notes": ["A learned potential took the relaxation's first steps, and DFT finished it. No distortion of lower symmetry was looked for, except any that an order of spins or orbitals brings, so the crystal may be unstable against one.", "The values with spin–orbit coupling rest on a further run, with no atom moved. All the others leave it out.", "The hull is built from a list of measured and predicted phases of these elements, in the same method. Most of those were relaxed by a learned potential and then loosely by DFT, which in a few left the potential's cell as it was.", "In our tests the cohesive energies of 22 transition metals missed by 0.4 eV per atom on average, and a compound carries its elements' errors in proportion.", "The states at the Fermi level are averaged over about 0.1 eV.", "A label such as Nb1 counts that element's sites, in the structure's order.", "The formation energy is relative to ω-Zr (lower in r²SCAN than its usual form), bcc Ta and bcc Nb.", "Our list of phases has no other structure of this formula, so none was compared."], "values": {"formation_energy_eV_per_atom": 0.054, "energy_above_hull_meV_per_atom": 58, "cohesive_energy_eV_per_atom": 6.76, "band_gap_eV": 0.0, "states_at_fermi_level_per_eV_per_atom": 1.54, "unenhanced_sommerfeld_coefficient_mJ_per_K2_per_mol_of_atoms": 3.64, "density_g_per_cm3": 10.76, "volume_Å3_per_atom": 18.82, "magnetic_order": "none", "formation_energy_with_spin_orbit_eV_per_atom": 0.051, "band_gap_with_spin_orbit_eV": 0.0, "states_at_fermi_level_with_spin_orbit_per_eV_per_atom": 1.55, "dimensions_of_bonding": 3, "is_polar": false, "nearest_neighbours_Å": {"Ta–Nb": 2.82, "Zr–Nb": 3.01}, "neighbours": {"Zr": "8 Nb at 3.01 Å, 4 Zr at 3.34 Å and 2 Ta at 3.42 Å", "Ta": "8 Nb (4 at 2.82 and 4 at 2.88 Å), 5 Ta (1 at 3.30 and 4 at 3.34 Å) and 1 Zr at 3.42 Å", "Nb1": "8 Ta at 2.88 Å and 6 Nb (2 at 3.20 and 4 at 3.34 Å)", "Nb2": "4 Ta at 2.82 Å, 4 Zr at 3.01 Å and 5 Nb (1 at 3.20 and 4 at 3.34 Å)"}, "lowest_mixture_of_other_formulas": [{"formula": "Ta2Nb3", "space_group": "C2/m", "share_of_atoms": 0.833, "formation_energy_eV_per_atom": -0.005, "structure_is_by_analogy": true}, {"formula": "Zr", "share_of_atoms": 0.167}], "energy_above_that_mixture_meV_per_atom": 58}, "structure": {"cell": {"a": 3.337, "c": 10.139}, "sites": [["Zr", "1a", 0, 0, 0], ["Ta", "2g", 0, 0, 0.3372], ["Nb", "1d", 0.5, 0.5, 0.5], ["Nb", "2h", 0.5, 0.5, 0.1841]], "relaxed_in": "r²SCAN", "before_relaxation": {"source": "a calculated one from the Alexandria database", "space_group": "P4/mmm", "cell": {"a": 3.349, "c": 10.17}, "sites": [["Zr", "1a", 0, 0, 0], ["Ta", "2g", 0, 0, 0.3363], ["Nb", "1d", 0.5, 0.5, 0.5], ["Nb", "2h", 0.5, 0.5, 0.1838]]}}, "notes_on_the_results": {"notes": ["No lower state came from starting with parallel or opposed spins."]}, "run_times": {"relaxation_and_ground_state": ["The learned potential PET-MAD, first guess at the structure, which DFT may not use (6 atoms): 16 s on 4 vCPUs (AMD EPYC).", "r²SCAN single point, 20 runs: from 7 s (6 atoms, 288 k-points, light settings) to 25 s (12 atoms, 144 k-points, spin-polarised, light settings) on 4 vCPUs (AMD EPYC), summing to 4.8 min.", "r²SCAN relaxation (6 atoms, 324 k-points, 5 steps): 16 s on 4 vCPUs (AMD EPYC).", "r²SCAN single point with band energies (6 atoms, 392 k-points, bands at 196 k-points): 16 s on 4 vCPUs (AMD EPYC).", "r²SCAN single point with density of states (6 atoms, 144 k-points, 1,152-point k-mesh for the density of states): 13 s on 4 vCPUs (AMD EPYC).", "r²SCAN+SOC single point with density of states (6 atoms, 144 k-points, 1,152-point k-mesh for the density of states): 18 s on 16 vCPUs (AMD EPYC).", "Together these used 28 vCPU-minutes."]}}